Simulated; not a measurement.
{"formula": "Ga2Se3", "space_group": "I4_1md", "property": "surface energy and band edges", "of": {"face": "(1 0 1)", "terminations": ["half a plane of Ga, with Se at 0.82 Å beneath it as cut", "half a plane of Ga, with 3 Se at 1.55 Å beneath it as cut"]}, "method": {"name": "r²SCAN+rVV10 on a slab, with HSE06 for the band edges that are marked so", "program": "dft", "known_error": "In our tests on ten faces, ionisation energies were on average 0.4 eV off in HSE06 and 0.8 in r²SCAN, and up to 1.1 and 1.7 too low (MgO), and seven faces' affinities 0.3 and 0.4 eV off on average, and up to 0.9 and 1.2; the surface energy is untested."}, "notes": ["The band edges given are the crystal's own.", "The surface stress is rough: in our test on one face of a metal, it went from 0.8 to 1.9 N/m with the mesh and the thickness.", "The cut leaves half of one plane on each side, and a face that ends in a whole plane can have very different values.", "The cut breaks 4.3 Ga–Se (2.36 to 2.46 Å) bonds per nm², for the two new faces together.", "The slab's two sides differ, so its energy and stress are their means, and any pair of numbers is in the order of the terminations.", "The slab is bare and stoichiometric. A learned potential (PET-OMat) chose its cut and starting positions, from which r²SCAN+rVV10 relaxed it, with its middle held. A reconstruction may have been missed.", "The remaining notes are on the crystal's structure and ground state.", "The gap in r²SCAN+rVV10 is typically 20 to 30% too narrow, by our tests."], "caution": "Some of these results are doubtful; see the notes after them.", "structure": {"cell": {"a": 7.072, "c": 10.95}, "sites": [["Ga", "8b", 0, 0.2328, 0], ["Se", "4a", 0, 0, 0.6212], ["Se", "8b", 0, 0.2454, 0.22]], "relaxed_in": "r²SCAN+rVV10", "starting_structure": "a calculated one from the Open Quantum Materials Database", "slab": {"atoms": 80, "thickness_A": 23.8, "surface_cell": {"a": 7.42, "b": 12.45, "gamma": 93.1}}}, "values": {"mean_surface_energy_J_per_m2": 0.61, "ionisation_energy_eV": [6.01, 5.48], "electron_affinity_eV": [3.73, 3.2], "ionisation_energy_hse06_eV": [6.4, 5.65], "electron_affinity_hse06_eV": [3.59, 2.84], "work_function_eV": [5.29, 4.76], "mean_tensile_surface_stress_averaged_over_directions_N_per_m": 0.4, "outer_atoms_move_out_from_slab_middle_A": [{"Ga": -0.27}, {"Ga": -0.16}]}, "ground_state": {"method": "r²SCAN+rVV10", "program": "dft", "energy_above_hull_meV_per_atom": 27, "magnetic_order": "none"}, "notes_on_the_results": {"notes": ["Relaxing forms new Se–Se bonds of 2.38 Å.", "It moves Ga atoms by up to 1.3 Å, so the values are of a face that has rearranged, and may no longer end as it was cut.", "The slab has next to no gap, because its faces have states of their own or charge passes between them. Moments or a larger reconstruction could open a gap and lower the energy.", "HSE06 was run on a mesh that is coarse for a slab with no gap, so its band edges are less sure.", "Another cut of this face, which the learned potential puts about as low or lower, wasn't calculated to the end or failed a check.", "The remaining notes are on the crystal's structure and ground state.", "The crystal lies 27 meV per atom above another structure of this formula, a measured one (COD 2020137) in space group Cc."]}, "run_times": {"this_property": ["The learned potential PET-OMat, first guess at the structure, which DFT may not use (10 atoms): 9 s on 4 vCPUs (AMD EPYC).", "The learned potential PET-OMat, screening and relaxations of candidate slabs, 3 runs (at most 128 atoms): from 68 s (1 face) to 5.6 min (12 faces) on 16 vCPUs (AMD EPYC), summing to 8.2 min.", "r²SCAN+rVV10 relaxation in a fixed cell, 7 runs (cell with vacuum): from 33 s (30 atoms, 9 k-points, 6 steps) to 12 min (80 atoms, 15 k-points, 11 steps) on 16 vCPUs, summing to 23 min.", "r²SCAN+rVV10 single point, 17 runs: from 14 s (40 atoms, 2 k-points, cell with vacuum) to 6.2 min (80 atoms, 40 k-points, cell with vacuum) on 16 vCPUs (AMD EPYC), summing to 31 min.", "r²SCAN+rVV10 single point, 5 runs: from 11 s (10 atoms, 45 k-points) to 27 s (20 atoms, 30 k-points) on 4 vCPUs (AMD EPYC), summing to 96 s.", "r²SCAN+rVV10 single point with band energies, 3 runs (cell with vacuum): from 58 s (40 atoms, 9 k-points, bands at 20 k-points) to 9.3 min (80 atoms, 40 k-points, bands at 17 k-points) on 16 vCPUs (AMD EPYC), summing to 13 min.", "r²SCAN+rVV10 single point with band energies, 2 runs (10 atoms, bands at 1 k-point): 10 s (3×3×3 k-mesh) and 14 s (75 k-points) on 4 vCPUs (AMD EPYC).", "HSE06 single point with band energies (10 atoms, 75 k-points, bands at 3 k-points): 30 s on 16 vCPUs (AMD EPYC).", "HSE06 single point, 3 runs (cell with vacuum): from 47 s (30 atoms, 4 k-points) to 11 min (60 atoms, 6 k-points) on 16 vCPUs (AMD EPYC), summing to 12 min.", "Together these used 24 vCPU-hours.", "These runs were for 4 cuts of its faces together."]}}